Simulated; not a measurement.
{"reaction": "Hf(NEt2)4 → HfH(NEt2)3 + EtN=CHMe", "what": "β-Hydride elimination from NEt2 in tetrakis(diethylamido)hafnium, in the gas", "ligands": {"NEt2": "diethylamido"}, "about": "Each species is calculated as one uncharged molecule in vacuum, in its lowest form found, whatever its form in a real solid, liquid or vapour. Molecules are chosen to fill series, and some have never been made.", "series": ["β-Hydride elimination from NEt2 in M(NEt2)4, in the gas", "β-Hydride elimination from X in HfX4, in the gas", "β-Hydride elimination from NEt2 in Hf(NEt2)Z3, in the gas"], "method": {"program": "The DFT code, in Gaussian basis sets, with all electrons and scalar relativity (X2C).", "structures": "Shapes, conformers and spins were searched with the learned potential OrbMol-v2. The lowest few of each spin were then relaxed in PBE0-D3(BJ), which also gave the harmonic vibrations. That used x2c-TZVPPall on C and H, and the energies' basis on other atoms.", "energies": "Single points on those structures, each with a search for lower electronic states, in x2c-TZVPPall (quadruple zeta from K on) with added diffuse functions, and with no counterpoise correction. Open shells are unrestricted, and so is a singlet where that lowers it. Each species has the spin that is lowest in ωB97M-V, which is the main method. ωB97M(2) is a double hybrid.", "thermal_terms": "An ideal gas at 1 bar, of rigid rotors with PBE0-D3(BJ)'s unscaled harmonic vibrations. The entropy of modes under about 100 cm⁻¹ is damped by Grimme's formula. Only one conformer counts, so entropies and free energies of floppy molecules are rough. All the methods share these terms, and the spin–orbit shift.", "charges_and_bond_orders": "Intrinsic charges and spin populations come from the DFT code's own form of intrinsic atomic orbitals, and bond orders are Wiberg–Mayer indices in similar orbitals.", "spin_orbit_coupling": "Its shift is that of self-consistent two-component PBE0, in a triple-zeta basis with spin–orbit core potentials on heavy atoms. A light degenerate radical has its first-order lowering instead, and a free F, Cl or Br atom has its hydride's shift plus that lowering (an atom's from the DFT code's built-in PBE atom)."}, "check_against_measurements": "This kind of step is unchecked, as the check had no such case. On 16 measured enthalpies of reductive elimination (of H2, CH4, SiH4 or a halogen, mostly from groups 13 and 14), ωB97M-V is off by a mean of 11 kJ/mol (3.7%), and passes the marks that were set beforehand.", "check_of_the_search": "Of 139 random reactions that were searched again, with 2.5 times the effort and other random starts, 0 of 263 species and 2 of 32 saddles came out over 4 kJ/mol lower. The largest fall in a barrier was 41 kJ/mol (13%). The reaction enthalpies moved by a mean of 0.1 kJ/mol (0.04%). That leaves out 1 whose repeat hadn't ended.", "products_less_reactants": {"enthalpy_at_298_K_kJ_per_mol": {"ωB97M-V": 162.2, "PBE0-D3(BJ)": 169.8, "r²SCAN-D4": 160.8, "ωB97M(2)": 165.5}, "agreement": "The 4 values agree on its sign. They span 9 kJ/mol, or 6% of ωB97M-V's.", "its_parts_kJ_per_mol": {"ωB97M-V electronic energy": 181.3, "spin–orbit shift": 0.0, "PBE0-D3(BJ) zero-point energy": -18.6, "heating to 298 K": -0.5}, "PBE0-D3(BJ)_entropy_at_298_K_J_per_mol_K": 194, "ωB97M-V_Gibbs_energy_at_1_bar_kJ_per_mol": {"298 K": 104, "500 K": 62, "700 K": 19}, "D3(BJ)_dispersion's_part_of_PBE0's_value_kJ_per_mol": 34.3}, "barrier": {"path": "One step, in the reactant's spin, in which a hydrogen moves from the ligand's β carbon to the centre, through a four-membered ring. No other mechanism was searched, and one may be faster.", "search": "It's the lowest found in 48 tries with the learned potential OrbMol-v2, refined in PBE0-D3(BJ). It was followed downhill to both sides in PBE0-D3(BJ) too.", "check_against_measurements": "This reaction counts as unchecked, as the check had too few cases like it. A check on 9 measured activation energies (of β-hydride elimination from alkyls of B, Al and Ga, and of the decay of SiH4, Si2H6 and GeH4) missed its marks, as only 5 gave a saddle in PBE0. With ωB97M-V added for such saddles, 9 of the same cases give one, and ωB97M-V is off by a mean of 10 kJ/mol (6.3%), and most on Si2H6, whose saddle lies under its products. Its changes between like molecules are 83% off, and too few are clear for a verdict.", "from_the_separate_reactants_to_the_saddle_without_tunnelling": {"enthalpy_at_298_K_kJ_per_mol": {"ωB97M-V": 163.5, "PBE0-D3(BJ)": 169.0, "r²SCAN-D4": 157.3, "ωB97M(2)": 165.6}, "agreement": "The 4 values agree on its sign. They span 12 kJ/mol, or 7% of ωB97M-V's.", "its_parts_kJ_per_mol": {"ωB97M-V electronic energy": 177.5, "spin–orbit shift": 0.2, "PBE0-D3(BJ) zero-point energy": -11.9, "heating to 298 K": -2.3}, "PBE0-D3(BJ)_entropy_at_298_K_J_per_mol_K": -17, "ωB97M-V_Gibbs_energy_at_1_bar_kJ_per_mol": {"298 K": 169, "500 K": 170, "700 K": 171}, "D3(BJ)_dispersion's_part_of_PBE0's_value_kJ_per_mol": -1.6}, "saddle_in_PBE0-D3(BJ)": {"imaginary_wavenumber_cm⁻¹": 132, "breaking": [{"bond": "C–H", "length_Å": 1.945, "order": 0.18}, {"bond": "Hf–N", "length_Å": 2.417, "order": 0.3}], "forming": [{"bond": "Hf–H", "length_Å": 1.941, "order": 0.55}], "moving_hydrogen's_intrinsic_charge_e": -0.31, "centre's_intrinsic_charge_e": 1.27, "atoms_Å": "Hf 0.000 0.000 0.000; C 3.135 -0.115 2.368; C 2.655 0.936 1.376; N 2.007 0.375 0.199; C 2.979 -0.039 -0.802; C 3.567 1.107 -1.614; H 2.282 -0.651 2.787; H 3.796 -0.842 1.892; H 3.685 0.347 3.192; H 1.968 1.603 1.897; H 3.506 1.557 1.068; H 3.797 -0.595 -0.322; H 2.501 -0.740 -1.489; H 2.783 1.619 -2.173; H 4.063 1.842 -0.977; H 4.308 0.734 -2.326; C -2.825 -1.465 -0.056; C -1.827 -2.426 0.563; N -0.484 -1.898 0.568; C 0.506 -2.874 0.987; C 0.888 -3.876 -0.094; H -3.837 -1.867 0.003; H -2.596 -1.277 -1.107; H -2.836 -0.496 0.455; H -2.139 -2.671 1.593; H -1.874 -3.374 0.008; H 0.139 -3.418 1.871; H 1.408 -2.346 1.306; H 1.342 -3.363 -0.944; H 0.022 -4.431 -0.459; H 1.609 -4.601 0.291; C -0.630 -0.837 3.910; C -1.318 0.238 3.099; N -0.369 0.896 2.214; C -0.723 2.007 1.646; C -1.954 2.805 1.925; H -0.202 -1.592 3.251; H 0.176 -0.409 4.508; H -1.338 -1.324 4.582; H -1.772 0.974 3.772; H -2.145 -0.204 2.527; H -1.258 1.471 -0.145; H 0.073 2.546 1.130; H -1.825 3.327 2.880; H -2.109 3.546 1.145; H -2.841 2.179 2.002; C -1.279 1.485 -3.455; C 0.018 1.009 -2.817; N -0.105 -0.209 -2.036; C -0.410 -1.389 -2.816; C 0.706 -1.835 -3.753; H -1.664 0.766 -4.179; H -1.124 2.430 -3.980; H -2.037 1.635 -2.683; H 0.790 0.903 -3.593; H 0.385 1.803 -2.155; H -1.326 -1.247 -3.409; H -0.623 -2.204 -2.121; H 0.415 -2.745 -4.283; H 1.621 -2.045 -3.194; H 0.939 -1.078 -4.503"}}, "rates": {"method": "Transition-state theory for this one path, with no tunnelling or recrossing. It's capped where the step or its reverse would outrun the collisions of hard spheres 5 Å across. It's the forward rate alone, in the high-pressure limit, so a small molecule at a reactor's pressure can be far slower, and a surface far faster. The rates aren't checked against measurements, and an error of 10 kJ/mol changes one 8-fold at 300 °C. The methods share their entropies, whose error can be tenfold too, and isn't in the spread.", "200 °C": {"log10_of_the_rate_per_s": {"ωB97M-V": -5.8, "PBE0-D3(BJ)": -6.4, "r²SCAN-D4": -5.1, "ωB97M(2)": -6.0}, "spread_across_methods_in_powers_of_ten": 1.3, "in_ωB97M-V": {"set_by": "the saddle", "ΔH_kJ_per_mol": 163, "log10_of_the_prefactor_of_exp(−ΔH/RT)_per_s": 12.2}}, "300 °C": {"log10_of_the_rate_per_s": {"ωB97M-V": -2.5, "PBE0-D3(BJ)": -3.0, "r²SCAN-D4": -1.9, "ωB97M(2)": -2.7}, "spread_across_methods_in_powers_of_ten": 1.1, "in_ωB97M-V": {"set_by": "the saddle", "ΔH_kJ_per_mol": 163, "log10_of_the_prefactor_of_exp(−ΔH/RT)_per_s": 12.4}}, "400 °C": {"log10_of_the_rate_per_s": {"ωB97M-V": -0.1, "PBE0-D3(BJ)": -0.6, "r²SCAN-D4": 0.3, "ωB97M(2)": -0.3}, "spread_across_methods_in_powers_of_ten": 0.9, "in_ωB97M-V": {"set_by": "the saddle", "ΔH_kJ_per_mol": 163, "log10_of_the_prefactor_of_exp(−ΔH/RT)_per_s": 12.5}}}, "species": [{"species": "Hf(NEt2)4", "name": "tetrakis(diethylamido)hafnium", "formula": "C16H40HfN4", "spin": "singlet", "starts_relaxed": {"by the learned potential": 60, "by DFT, until clearly higher": 2}, "in_PBE0-D3(BJ)": {"bonds_to_the_centre": [{"ligand": "NEt2", "count": 4, "distances_Å": {"Hf–N": 2.042}, "bond_order": 0.94, "relaxed_force_constant_N_per_m": 287, "ligand's_intrinsic_charge_e": -0.33}], "angles_degrees": {"N–Hf–N": [106, 107, 108, 110, 115]}, "centre's_charge_e": {"intrinsic": 1.33, "Bader": 2.45}, "dipole_moment_D": 0.55, "highest_filled_level_eV": -5.54, "orbital_gap_eV": 5.31, "zero_point_energy_kJ_per_mol": 1451.7, "entropy_at_298_K_J_per_mol_K": 817, "strongest_harmonic_infrared_bands_[cm⁻¹,km/mol]": [[2950, 187], [2961, 187], [2993, 146], [3046, 198], [3123, 249]], "atoms_Å": "Hf 0.000 0.000 0.000; C 3.513 0.385 2.147; C 2.782 1.183 1.076; N 2.000 0.373 0.172; C 2.771 -0.381 -0.803; C 3.422 0.459 -1.893; H 2.803 -0.186 2.750; H 4.221 -0.321 1.710; H 4.074 1.047 2.810; H 2.114 1.898 1.565; H 3.509 1.796 0.525; H 3.535 -0.997 -0.307; H 2.104 -1.105 -1.292; H 2.663 0.994 -2.465; H 4.117 1.191 -1.479; H 3.985 -0.176 -2.581; C 0.798 -3.963 -0.553; C 0.713 -2.988 0.613; N -0.299 -1.964 0.449; C -1.655 -2.421 0.690; C -2.008 -2.575 2.162; H 1.569 -4.717 -0.374; H 1.043 -3.435 -1.477; H -0.146 -4.486 -0.711; H 0.545 -3.551 1.542; H 1.684 -2.500 0.740; H -1.841 -3.369 0.165; H -2.356 -1.706 0.242; H -1.924 -1.612 2.669; H -1.341 -3.280 2.662; H -3.030 -2.941 2.283; C -0.224 2.503 3.070; C -0.582 1.115 2.555; N -1.198 1.088 1.244; C -2.491 1.722 1.206; C -3.279 1.390 -0.045; H 0.394 3.038 2.345; H -1.121 3.098 3.246; H 0.324 2.438 4.012; H -1.231 0.618 3.295; H 0.339 0.505 2.531; H -2.401 2.816 1.285; H -3.074 1.409 2.088; H -3.464 0.316 -0.117; H -4.245 1.898 -0.032; H -2.744 1.692 -0.946; C 0.056 2.623 -1.863; C -0.402 1.452 -2.712; N -0.593 0.239 -1.948; C -1.230 -0.810 -2.718; C -0.353 -1.416 -3.806; H -0.669 2.854 -1.078; H 0.181 3.517 -2.477; H 1.017 2.416 -1.385; H -1.352 1.721 -3.205; H 0.322 1.307 -3.527; H -2.153 -0.421 -3.177; H -1.537 -1.609 -2.039; H -0.882 -2.218 -4.326; H 0.558 -1.834 -3.373; H -0.061 -0.675 -4.552"}}, {"species": "HfH(NEt2)3", "name": "tris(diethylamido)hydridohafnium", "formula": "C12H31HfN3", "spin": "singlet", "starts_relaxed": {"by the learned potential": 48, "by DFT, until clearly higher": 2}, "in_PBE0-D3(BJ)": {"bonds_to_the_centre": [{"ligand": "H", "count": 1, "distances_Å": {"Hf–H": 1.876}, "bond_order": 0.78, "relaxed_force_constant_N_per_m": 150, "ligand's_intrinsic_charge_e": -0.38}, {"ligand": "NEt2", "count": 1, "distances_Å": {"Hf–N": 2.036}, "bond_order": 1.0, "relaxed_force_constant_N_per_m": 301, "ligand's_intrinsic_charge_e": -0.29}, {"ligand": "NEt2", "count": 2, "distances_Å": {"Hf–N": 2.015}, "bond_order": 1.04, "relaxed_force_constant_N_per_m": 319, "ligand's_intrinsic_charge_e": -0.26}], "angles_degrees": {"H–Hf–N": [106, 109, 110], "N–Hf–N": [107, 110, 114]}, "centre's_charge_e": {"intrinsic": 1.21, "Bader": 2.35}, "dipole_moment_D": 1.53, "highest_filled_level_eV": -5.98, "orbital_gap_eV": 5.76, "zero_point_energy_kJ_per_mol": 1105.1, "entropy_at_298_K_J_per_mol_K": 680, "strongest_harmonic_infrared_bands_[cm⁻¹,km/mol]": [[581, 204], [1617, 294], [2964, 252], [2974, 260], [3123, 154]], "atoms_Å": "Hf 0.000 0.000 0.000; H -0.950 -1.411 0.790; C -0.742 2.916 -2.711; C -1.544 2.037 -1.762; N -1.030 0.689 -1.616; C -1.295 -0.141 -2.771; C -0.879 -1.585 -2.557; H 0.285 3.023 -2.355; H -1.186 3.912 -2.779; H -0.707 2.500 -3.719; H -2.589 1.995 -2.104; H -1.561 2.516 -0.779; H -2.370 -0.108 -3.005; H -0.781 0.244 -3.664; H -1.402 -2.023 -1.701; H 0.198 -1.673 -2.379; H -1.110 -2.188 -3.435; C -1.548 1.261 3.298; C -1.345 1.627 1.836; N 0.018 1.493 1.353; C 0.942 2.433 1.934; C 2.265 2.480 1.201; H -2.600 1.355 3.575; H -1.235 0.230 3.475; H -0.971 1.914 3.955; H -1.710 2.650 1.655; H -2.001 0.971 1.235; H 0.487 3.437 1.923; H 1.128 2.201 2.992; H 2.755 1.506 1.208; H 2.121 2.772 0.158; H 2.935 3.203 1.668; C 2.536 -2.840 0.511; C 2.306 -1.357 0.751; N 1.884 -0.601 -0.413; C 2.889 -0.473 -1.434; C 2.507 0.536 -2.496; H 1.626 -3.307 0.128; H 3.336 -3.005 -0.212; H 2.817 -3.343 1.439; H 1.530 -1.265 1.536; H 3.212 -0.906 1.188; H 3.090 -1.441 -1.916; H 3.841 -0.167 -0.970; H 3.287 0.608 -3.255; H 2.364 1.525 -2.058; H 1.576 0.257 -2.993"}}, {"species": "EtN=CHMe", "name": "N-ethylethanimine", "formula": "C4H9N", "smiles": "CC=NCC", "spin": "singlet"}], "run_times": ["search over shapes, conformers and spins, with the learned potential OrbMol-v2, 3 runs (14 to 61 atoms): 39 to 1,274 s each on 4 vCPUs (AMD EPYC).", "PBE0-D3(BJ) relaxations and vibrations, in the DFT code, 2 runs (47 to 61 atoms): 510 to 899 s each on 32 vCPUs (AMD EPYC).", "single points in four functionals, with PBE0's charges and bond orders, in the DFT code, 3 runs (47 to 61 atoms): 205 to 457 s each on 32 vCPUs (AMD EPYC).", "PBE0-D3(BJ) relaxations and vibrations, in the DFT code (14 atoms): 23 s on 4 vCPUs (AMD EPYC).", "single points in four functionals, with PBE0's charges and bond orders, in the DFT code (14 atoms): 47 s on 4 vCPUs (AMD EPYC).", "PBE0 single points without and with spin–orbit coupling, in the DFT code, 2 runs (61 atoms): 22 to 26 s each on 32 vCPUs (AMD EPYC).", "PBE0 single points without and with spin–orbit coupling, in the DFT code (47 atoms): 25 s on 16 vCPUs (AMD EPYC).", "PBE0 single points without and with spin–orbit coupling, in the DFT code (14 atoms): 5 s on 4 vCPUs (AMD EPYC).", "search for the saddle point, with the learned potential OrbMol-v2 (61 atoms): 4,235 s on 4 vCPUs (AMD EPYC).", "PBE0-D3(BJ) saddle search and vibrations, in the DFT code (61 atoms): 2,182 s on 32 vCPUs (AMD EPYC)."]}